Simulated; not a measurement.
{"formula": "BaYbAsBr", "space_group": "R3m", "property": "magnetic ground state among collinear orders", "method": {"name": "r²SCAN+rVV10", "program": "dft", "known_error": "On compounds of Ce, Yb and the actinides in our tests, it told rightly whether a magnet has a net moment or is an antiferromagnet in 29 of 41, and gave moments to 30 of 43 that have no magnetic order. Its competing phases and elements may have used any of our builds. Put on one zero, their energies agreed within 0.13 meV per atom in nine of ten, but about one magnetic run in fifty ended in another state."}, "notes": ["The moments are spins alone, and a site's is that within a sphere whose radius is about 0.4 of its atom's shortest bond.", "The values with spin–orbit coupling rest on a further run, with no atom moved and the spins started along c. All the others leave it out.", "The polarisation is averaged over about 0.1 eV, and is negative since it favours the spin of the negative moments.", "r²SCAN binds trivalent Yb too weakly, by about 0.6 eV for each Yb atom beyond its usual error, and divalent YbCl₂ by 0.4, in our tests against measurement."], "caution": "Some of these results are doubtful; see the notes after them.", "structure": {"cell": {"a": 4.442, "c": 22.087}, "sites": [["Ba", "3a", 0, 0, 0], ["Yb", "3a", 0, 0, 0.4795], ["As", "3a", 0, 0, 0.7519], ["Br", "3a", 0, 0, 0.2312]], "relaxed_in": "r²SCAN+rVV10", "starting_structure": "a calculated one from the Open Quantum Materials Database"}, "values": {"magnetic_order": "ferromagnetic", "kind_of_order_is_decided_in_this_method": false, "net_moment_μB_per_formula_unit": 0.05, "magnetisation_T": 0.005, "site_moments_μB": {"Yb": 0.06}, "spin_polarisation_at_fermi_level_percent": -72, "with_spin_orbit": {"net_spin_moment_μB_per_formula_unit": 0.08}, "without_it_on_the_same_k_points": {"net_spin_moment_μB_per_formula_unit": 0.05}, "list_of_orders": [{"order": "parallel spins", "energy_meV_per_magnetic_atom": 0}, {"order": "no moments", "energy_meV_per_magnetic_atom": 0.5}]}, "ground_state": {"method": "r²SCAN+rVV10", "program": "dft", "energy_above_hull_meV_per_atom": 90}, "notes_on_the_results": {"notes": ["By their coarse meshes of k-points, the list's energies can be several meV off.", "The magnetic order is undecided, since no order with opposed spins was tried. The values are for parallel spins. DFT often gives a metal weak moments that the real one lacks, so this one's may not be real.", "This is the lowest state found from two collinear starts. The list's distances and energies, per Yb, are from rougher runs with fewer k-points, on the structure relaxed from parallel spins. With the two compared states relaxed and with the full k-points, the best other state lies 0.2 meV per Yb higher.", "r²SCAN puts ytterbium's filled 4f states too high, which often closes a gap, and then makes its magnetic order and spin polarisation unreliable. In that functional the crystal's electrons nearly fill whole bands, so the real one may well be a semiconductor.", "Spin–orbit coupling takes the ground state's density of states at the Fermi level from 0.71 to 0.09 per eV per atom. So large a change may come from a sharp peak, and is then unreliable.", "Its moment on Yb probably comes from its 4f states lying too high, since divalent Yb has none."]}}